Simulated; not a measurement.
{"formula": "BaNdGaO4", "space_group": "P2_12_12_1", "property": "point defect", "of": {"defect": "F on O's site", "site": ["O", "4a", 0.2436, 0.4469, 0.3036]}, "method": {"name": "r²SCAN supercell at one k-point, searched from several starting structures in PBEsol, corrected for its size, and set against HSE06's band edges", "program": "VASP 6.6.1, with our DFT code for the band edges and the permittivity, and pydefect 0.10.1 for the correction"}, "notes": ["Aligned by the mean electrostatic potential, HSE06's valence-band top lies 0.76 eV below r²SCAN's, and its conduction-band bottom 0.23 eV above r²SCAN's, whose gap is 4.49 eV with the supercell's settings. The 4f electrons of Nd are held in the core, so any band edge, level or trapping that they would bring is left out. Unless it is said below, a deep level stays put while those edges move, so its depth changes by that edge's shift.", "The remaining notes are on the crystal's structure and ground state.", "Nd is calculated as trivalent, with its 4f electrons held in the core, so their moment and levels are left out. Its PAW file is pslibrary's, regenerated with an added f projector that was set by agreement with VASP.", "The gap in r²SCAN is usually too narrow, but the 4f levels that are left out, above all Pr's and Tb's, can really lie inside a wide gap, and make the real one narrower still."], "caution": "Some of these results are doubtful; see the notes after them.", "structure": {"cell": {"a": 5.861, "b": 7.113, "c": 9.942}, "sites": [["Ba", "4a", 0.0058, 0.0797, 0.4211], ["Nd", "4a", 0.0136, 0.2476, 0.7996], ["Ga", "4a", 0.0134, 0.5347, 0.4172], ["O", "4a", 0.0009, 0.9017, 0.9227], ["O", "4a", 0.1648, 0.7504, 0.4707], ["O", "4a", 0.2436, 0.4469, 0.3036], ["O", "4a", 0.2445, 0.9859, 0.183]], "relaxed_in": "r²SCAN", "starting_structure": "a measured one from the Crystallography Open Database"}, "values": {"host_band_gap_eV": 5.47, "stable_charges": [1, -1], "further_charges_may_be_stable": true, "transition_levels": [{"charges": "+1/-1", "above_valence_band_eV": 4.2, "below_conduction_band_eV": 1.28}], "formation_energy_with_fermi_level_at_valence_band_top_eV": {"+1": -2.56, "0": 2.09, "-1": 5.83}, "formation_energy_with_fermi_level_in_mid_gap_eV": 0.17, "growth_for_these_energies": {"favours_the_defect": "most", "chemical_potentials_from_elements_at_0_K_eV": {"F": -5.08, "O": -3.68}, "in_equilibrium_with": ["solid Ba₃Ga₄O₉ from the Materials Project", "solid Nd₃GaO₆ from the Materials Project", "solid BaF₂ from the Materials Project", "solid BaGa₄ from the Materials Project"]}, "capture_of_a_carrier": {"charge_before": -1, "captures": "hole", "zero_phonon_line_eV": 3.75, "relaxation_energy_eV": 1.92, "mean_phonon_energy_meV": null, "huang_rhys_factor": null, "classical_barrier_to_nonradiative_capture_eV": null, "emission_peak_if_radiative_eV": 1.83, "emission_width_at_300_K_eV": 0.79}}, "ground_state": {"method": "r²SCAN", "program": "our DFT code", "energy_above_hull_meV_per_atom": 0, "magnetic_order_without_4f_moments": "none"}, "notes_on_the_results": {"notes": ["Charges from +1 to −3 were calculated, in a supercell of 112 atoms whose images lie 12.2 Å apart. There, at one mean-value k-point, away from Γ, VASP relaxed 20 defect structures with PBEsol, and then, with r²SCAN, the best at each charge that the defect held. A relaxation stops, often at its first step in the second functional, once it is predicted to gain under 4 meV more in the first or 8 meV in the second, and that gain is counted. One that runs out of steps may have up to 50 meV left. The size correction (after Kumagai and Oba) uses a static permittivity of 17.2 to 19.2 by axis. Of three sites it is on the one that is lowest at a charge of +1, by 0.33 and 0.37 eV in PBEsol. Its other charges were started only there, and on another site its levels may differ. Of the four sites that O has, only three were calculated.", "The level (+1/−1) takes more than one electron at once (negative U), and there the charge 0 lies 0.45 eV higher.", "At a charge of +1, it has 1 Ga at 2.15 Å, 2 Nd at 2.44 to 2.84 Å and 2 Ba at 2.93 to 3.02 Å, where O had 1 Ga at 1.87 Å, 2 Nd at 2.34 to 2.60 Å and 2 Ba at 2.83 to 3.18 Å. At a charge of −1, it has 2 Ga at 2.23 to 2.62 Å, 1 Nd at 2.37 Å, 1 O at 2.59 Å and 2 Ba at 2.62 to 2.69 Å, where O had 1 Ga at 1.87 Å, 2 Nd at 2.34 to 2.60 Å and 1 Ba at 2.83 Å (of which 1 Nd is now 4.18 Å away), and lies 1.6 Å off the site, and one O atom has moved 0.9 Å off its site. At a charge of −3, it has 2 Ga at 2.20 to 2.62 Å, 1 Nd at 2.39 Å, 1 O at 2.60 Å and 2 Ba at 2.62 to 2.76 Å, where O had 1 Ga at 1.87 Å, 2 Nd at 2.34 to 2.60 Å and 1 Ba at 2.83 Å (of which 1 Nd is now 4.20 Å away), and lies 1.7 Å off the site, and 2 O atoms have moved 0.9 Å off their sites.", "At a charge of −1 the defect can capture a hole from the valence-band top, which frees 3.75 eV. The atoms then rearrange, by 9.8 amu^½ Å in mass-weighted distance, and give 1.92 eV to phonons, so the emission peaks at 1.83 eV. Of that relaxation, 0.30 eV is the correction for the cell's size, mostly for the ions' polarisation beyond it. The motion and its forces are only those within the cell. An atom moves by 1.5 Å or more, so that distance is too long if a like site lies nearer. By the forces that set off that motion, the phonons' mean energy is 35 meV, and so the Huang–Rhys factor is 56. That makes the band 0.61 eV wide at half its height in the cold, and 0.79 eV at 300 K. The two states' parabolas cross 0.44 eV up, which is the classical barrier to capture without light. Any error in HSE06's gap passes into these energies. This capture is at the level (0/−1), 3.75 eV above the valence-band top and 1.73 eV below the conduction-band bottom. That isn't among the levels above, since the state at a charge of 0 misses being stable by 0.45 eV where it comes nearest. In that state, with one unpaired electron and 69% of the atoms' spin on one Ga and two O, it has 1 Ga at 2.20 Å, 2 Nd at 2.39 to 2.78 Å and 3 Ba at 2.97 to 3.01 Å, where O had 1 Ga at 1.87 Å, 2 Nd at 2.34 to 2.60 Å and 2 Ba at 2.83 to 3.14 Å. One pair of parabolas doesn't describe so long a move, so the phonons' energy, the Huang–Rhys factor and the barrier can't be trusted. The hole is taken from its band's edge, though by this method it first traps itself in this crystal, by 0.59 eV, which would lower the zero-phonon line by as much. In our tests in GaN, this method's emission peaks were 0.15 to 0.9 eV too low.", "At a charge of −3, but for the move of the conduction-band bottom to HSE06's, electrons are bound hardly more deeply than in the perfect crystal, if at all, and may lie on the host. So that charge isn't counted. Whether a charge more negative than −1 is stable isn't known, since that turns on an energy that this method can't give.", "These numbers aren't settled, and are only for information. With the Fermi level at the valence-band top, the formation energy came out at 10.83 eV at a charge of −2 and 14.98 eV at −3. Counted from the valence-band top, the runs put the level (−1/−3) at 4.57 eV.", "F₂ and O₂ are taken as no richer than at 1000 K and 1 bar, and all else is at 0 K. With the Fermi level less than 2.56 eV above the valence-band top its energy is below zero, so it would form until it had pushed the Fermi level back. The supercell's shape and volume were held, and the strain around this F reaches its images, so the formation energies may be too high or too low.", "Only the nearest neighbours are listed, so longer bonds may be left out. HSE06 often makes so wide a gap too narrow, by a few tenths of an eV or, in the widest, by over 2 eV, so levels may lie further from one edge or both than is given, and one just inside the true gap may be missed. The edges' error also passes into the formation energies of charged states, and of those with a shallow or localised carrier."], "on_the_method": {"known_error": "Twenty donors' levels were 0.15 eV from measured ones on average, but the seven deeper than 0.1 eV were 0.4 off and the worst 1.4; formation energies were 0.5 eV off for Schottky and Frenkel pairs, nearly all in halides, and a like calculation of neutral oxygen vacancies was 0.8 eV off."}}, "run_times": {"this_property": ["Our DFT code, r²SCAN single point (28 atoms, 24 k-points): 18 s on 4 vCPUs (AMD EPYC).", "Our DFT code, HSE06 single point with band energies (28 atoms, 18 k-points, bands at 2 k-points): 4.8 min on 16 vCPUs (Intel Xeon).", "Our DFT code, r²SCAN single point with band energies (28 atoms, 60 k-points, bands at 4 k-points): 39 s on 4 vCPUs (AMD EPYC).", "Our DFT code, r²SCAN DFPT Γ-point phonons, permittivity and Born charges with their ground state (28 atoms, 24 k-points, 96-point k-mesh for the field's response in a reduced basis): 17 min on 16 vCPUs (AMD EPYC).", "pydefect, finite-size charge corrections, 22 runs: 2 to 6 s each on 4 vCPUs, summing to 65 s.", "Its runs, timed or not, include those on the perfect crystal, and any on an element, but not those behind its hull of competing phases."]}}